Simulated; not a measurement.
{"formula": "Li2Pt", "space_group": "P6/mmm", "property": "Bader charges", "method": {"name": "r²SCAN, with Bader's analysis of the density", "program": "our DFT code", "known_error": "In our tests on over 100 crystals, our DFT code's and VASP's mean charges of an element differed by 0.01 e in the median, and by about 0.3 e at most, in perchlorates, where our DFT code's match a calculation with all the electrons."}, "notes": ["A Bader charge is not an oxidation state: in a salt it's usually smaller, and in an alloy it also counts how the atoms share the space.", "Our own script averages the atoms' charges, and gives any maximum of the density on a bond between two like atoms of a non-metal or metalloid to those atoms.", "Electrons between the atoms, as in an electride, count as an atom's unless the density has a maximum there.", "The values leave out spin–orbit coupling."], "structure": {"cell": {"a": 4.165, "c": 2.66}, "sites": [["Li", "2c", "1/3", "2/3", 0], ["Pt", "1b", 0, 0, 0.5]], "relaxed_in": "r²SCAN", "starting_structure": "a measured one from the Crystallography Open Database"}, "values": {"mean_charges_e": {"Li": 0.85, "Pt": -1.7}, "mean_basin_volumes_Å3": {"Li": 3.3, "Pt": 33.3}}, "ground_state": {"method": "r²SCAN", "program": "our DFT code", "energy_above_hull_meV_per_atom": 0, "magnetic_order": "none"}, "run_times": {"this_property": ["Our DFT code, r²SCAN single point with Bader charges (3 atoms, 6,400 k-points): 6 s on 4 vCPUs (AMD EPYC)."]}}